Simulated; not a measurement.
{"material": "amorphous SiO₂/largely crystalline HfO₂ with an oxide layer of 75% Eu and 25% Rb", "family": "dipole layers between amorphous silica and largely crystalline hafnia", "design": {"dopant": "Rb", "codopant": "Eu", "share": 75}, "added_cations_1e14_per_cm2": {"Eu": 5.44, "Rb": 1.81}, "method": "Learned potentials made this structure. NEP89 quenched the two films, and PET-MAD relaxed them, and then, with every mass set to 25 u, melted the middle of the stack at 5000 K, held it at 3200 K for 4.5 ps, cooled it to 1400 K in 9 ps and then to 100 K, and relaxed it. r²SCAN in VASP at 420 eV (PAW, Γ point, dipole correction) then relaxed it for up to 12 steps, towards 0.12 eV/Å. Atoms tagged 0 stayed where the potentials put them, and those tagged 2 moved as one body. A threshold shift is the vacuum step of a blank, which is the same stack with a layer of HfO₂, less this stack's. The learned potential is poor for open 4f shells, so it melted Y in place of Eu, and only the DFT relaxation tells the two apart. There Eu is trivalent, with its 4f electrons held in the core, so their levels are left out of the gap. Our DFT code has no PAW file of Eu, Gd or Yb with 4f in the core, so VASP calculated these cells. The undoped ones are our DFT code's.", "check_against_measurements": "This method missed its check: for six elements, differences between mean shifts were 0.32 V off, where 0.25 was allowed and predicting no change gives 0.44. That supports a large change's direction, and not its size. The other quantities are unchecked. No measured shift was compared for Eu. No measured shift was compared for Rb.", "limits": "There is no silicon channel, gate metal or fixed charge, and the layer was put at the interface by hand. The potentials have no explicit long-range electrostatics. PET-MAD's energies favour large dipoles more than r²SCAN's do, so it probably exaggerates differences between layers. The slab's free faces can set its gap. The melt's height is fixed by an assumed volume for each oxide, which the added thickness mostly repeats.", "note": "This is one small glass. Its step scatters from glass to glass by 0.6 to 1.2 V, depending on the layer, so only the mean of many is a prediction. A state's shares are of its weight inside VASP's PAW spheres, and another division would give other shares.", "zero_of_the_shifts": "The blank only adds HfO₂ to HfO₂, which should shift nothing, yet its vacuum step lies 0.26 ± 0.05 V from that of the stack with no layer, for an unknown cause. So the zero of these shifts is unsure by about that much, and those from the blank were mostly more negative than the measured ones.", "threshold_shift_of_all_cells_V": {"mean": -0.809, "standard_error": 0.083, "cells": 127, "mean_from_the_stack_with_no_layer": -0.547}, "r2SCAN": {"vacuum_step_hafnia_less_silica_eV": -2.295, "slab_gap_eV": 3.46, "highest_filled_state_shares": {"Si": 0.02, "O": 0.96, "Hf": 0.0, "Eu": 0.02, "Rb": 0.0}, "lowest_empty_state_shares": {"Si": 0.0, "O": 0.14, "Hf": 0.85, "Eu": 0.0, "Rb": 0.0}, "threshold_shift_V": 0.815, "largest_force_left_eV_per_angstrom": 0.119, "dopants": {"Eu": {"effective_coordination_number": 5.49, "oxygen_bond_angstrom": 2.296, "share_of_its_oxygens_on_Si": 0.63, "share_of_its_oxygens_on_Hf": 0.48}, "Rb": {"effective_coordination_number": 7.0, "oxygen_bond_angstrom": 3.063, "share_of_its_oxygens_on_Si": 1.0, "share_of_its_oxygens_on_Hf": 0.18}}, "Si_O_Si_bridges": 37, "oxygens_on_one_Si": 22, "O_O_bonds": 0}, "structure_from_the_learned_potentials": {"cell_angstrom": [10.5, 10.5, 29.0], "elements": "Si O Si O O O O O O Si O O Si O O O Si O O O Si O O O Si O O O O O Si O Si Si Si Si Si Si O O O O O Si Si O O O Si O O Si O Si Si O O Si O Si O O O O Si O O O O O Si O O Hf O O O O O O O O Hf Hf O Hf O O Hf O O O O O O O O O Hf Hf Hf Hf Hf Hf Hf O Hf O O O O O Hf Hf Hf Hf O O O Hf O O O Hf O O O Hf O O O O O Hf Hf O O O O Hf O Hf O O Eu Eu Eu Rb O O O O O Rb O Eu Eu Eu O O O O", "tags": "001010011000010001111111000001010000111000110110110101100110010001101110211221221112112121212112221212111221111211212211222211222212122112121221111111111111111111", "positions_angstrom": [[4.132, 8.754, 5.728], [2.688, 8.373, 5.027], [9.202, 0.32, 15.394], [7.721, 10.191, 6.09], [3.109, 7.157, 15.016], [3.812, 10.216, 6.336], [1.936, 1.716, 5.847], [4.013, 3.289, 9.892], [4.357, 9.34, 11.854], [5.612, 3.394, 6.44], [0.353, 2.418, 7.937], [10.269, 0.332, 6.443], [8.254, 7.881, 8.264], [9.44, 3.097, 10.05], [8.756, 3.938, 7.699], [3.432, 5.638, 8.147], [9.342, 2.672, 8.53], [1.605, 2.768, 10.217], [3.624, 6.841, 12.236], [6.562, 3.086, 10.429], [4.349, 7.841, 11.162], [5.81, 5.44, 9.64], [7.72, 5.281, 11.437], [1.433, 6.189, 9.733], [0.407, 1.832, 6.398], [3.043, 1.366, 8.116], [9.001, 9.326, 8.247], [4.945, 4.82, 6.017], [0.233, 7.231, 5.348], [9.007, 4.497, 17.987], [9.237, 6.753, 5.787], [3.564, 7.804, 9.724], [8.638, 3.799, 6.072], [2.546, 6.866, 8.772], [3.883, 5.871, 6.592], [1.753, 7.31, 5.874], [7.079, 6.628, 15.513], [3.666, 1.92, 14.811], [3.236, 0.863, 10.728], [9.83, 2.774, 5.571], [2.514, 5.866, 5.696], [5.71, 3.415, 8.045], [7.741, 2.698, 12.58], [9.003, 2.603, 13.544], [7.04, 8.724, 5.87], [6.169, 6.754, 14.226], [3.598, 3.499, 14.543], [8.46, 1.379, 8.052], [5.466, 3.84, 9.531], [9.407, 9.286, 15.124], [4.424, 7.41, 6.616], [2.258, 7.198, 16.376], [5.634, 8.903, 5.066], [6.87, 6.327, 10.496], [6.915, 3.845, 11.811], [9.16, 6.843, 7.41], [8.917, 5.226, 5.359], [2.937, 2.083, 9.669], [7.979, 7.216, 9.692], [3.354, 1.25, 6.548], [6.888, 8.104, 7.392], [6.436, 5.488, 16.498], [7.098, 3.296, 5.775], [4.581, 2.198, 6.036], [8.854, 0.055, 7.202], [7.094, 8.054, 16.378], [3.78, 0.959, 13.422], [1.863, 7.658, 7.494], [3.004, 6.743, 17.814], [5.937, 7.473, 11.169], [3.258, 0.061, 12.135], [8.114, 7.74, 5.124], [9.188, 1.526, 23.919], [9.12, 2.828, 16.801], [8.284, 6.807, 18.344], [6.379, 1.524, 23.969], [9.189, 5.028, 23.917], [0.971, 6.22, 16.073], [1.449, 3.275, 22.158], [3.944, 8.524, 23.92], [5.794, 7.06, 19.059], [3.15, 8.502, 20.091], [1.547, 8.811, 18.793], [10.483, 10.273, 23.546], [2.75, 5.05, 20.268], [3.734, 3.264, 19.759], [3.939, 1.531, 23.915], [5.078, 4.693, 19.216], [7.816, 1.526, 22.446], [2.53, 3.13, 18.176], [3.98, 6.774, 21.96], [5.016, 1.823, 19.064], [9.195, 8.527, 23.92], [2.445, 1.381, 15.735], [7.978, 8.596, 20.318], [3.936, 5.028, 23.921], [6.378, 5.024, 23.97], [3.974, 3.282, 21.96], [6.942, 5.117, 18.369], [5.233, 6.775, 23.546], [7.038, 8.49, 18.367], [2.568, 5.026, 22.444], [6.12, 1.354, 17.32], [9.572, 6.778, 19.927], [3.998, 6.535, 19.649], [6.699, 3.275, 22.157], [10.486, 6.775, 23.542], [5.015, 1.55, 15.754], [5.778, 10.072, 18.424], [8.644, 3.415, 14.924], [8.387, 1.496, 20.266], [9.225, 3.274, 21.963], [9.213, 3.419, 19.884], [1.535, 1.453, 17.469], [7.816, 5.026, 22.446], [4.135, 0.067, 19.722], [9.228, 10.274, 21.962], [1.129, 5.026, 23.967], [0.016, 4.97, 20.098], [9.372, 10.201, 19.847], [1.129, 1.524, 23.973], [6.385, 8.527, 23.972], [6.702, 10.274, 22.154], [5.228, 3.276, 23.544], [2.933, 10.432, 18.205], [0.72, 5.986, 12.817], [6.704, 6.776, 22.159], [5.236, 10.274, 23.544], [1.452, 10.276, 22.158], [3.979, 10.272, 21.963], [8.787, 9.481, 18.056], [9.229, 6.777, 21.96], [10.429, 2.525, 18.565], [2.571, 8.526, 22.446], [2.565, 1.526, 22.447], [2.843, 1.487, 20.395], [1.513, 8.62, 16.71], [1.455, 6.777, 22.152], [0.444, 7.032, 18.455], [10.479, 3.274, 23.546], [7.872, 4.982, 20.309], [7.821, 8.526, 22.447], [1.136, 8.524, 23.969], [0.134, 8.572, 20.312], [1.888, 7.705, 13.16], [4.489, 5.409, 13.897], [0.507, 4.483, 10.87], [10.313, 0.556, 11.016], [10.282, 3.351, 12.923], [9.18, 1.022, 13.898], [5.605, 4.291, 12.567], [7.846, 0.925, 16.201], [8.687, 6.322, 15.267], [6.389, 9.626, 13.801], [10.283, 1.074, 16.351], [10.379, 4.962, 14.537], [9.65, 7.783, 16.623], [1.001, 4.799, 18.032], [1.879, 9.775, 12.455], [7.16, 2.983, 17.834], [0.587, 0.063, 18.825], [0.411, 3.64, 16.276]]}, "structure_after_r2SCAN": {"cell_angstrom": [10.5, 10.5, 29.0], "elements": "Si O Si O O O O O O Si O O Si O O O Si O O O Si O O O Si O O O O O Si O Si Si Si Si Si Si O O O O O Si Si O O O Si O O Si O Si Si O O Si O Si O O O O Si O O O O O Si O O Hf O O O O O O O O Hf Hf O Hf O O Hf O O O O O O O O O Hf Hf Hf Hf Hf Hf Hf O Hf O O O O O Hf Hf Hf Hf O O O Hf O O O Hf O O O Hf O O O O O Hf Hf O O O O Hf O Hf O O Eu Eu Eu Rb O O O O O Rb O Eu Eu Eu O O O O", "tags": "001010011000010001111111000001010000111000110110110101100110010001101110211221221112112121212112221212111221111211212211222211222212122112121221111111111111111111", "positions_angstrom": [[4.132, 8.754, 5.728], [2.688, 8.373, 5.027], [9.28, 0.08, 15.27], [7.721, 10.191, 6.09], [3.231, 7.105, 14.971], [3.812, 10.216, 6.336], [1.936, 1.716, 5.847], [3.996, 3.285, 9.892], [4.331, 9.204, 11.89], [5.612, 3.394, 6.44], [0.353, 2.418, 7.937], [10.269, 0.332, 6.443], [8.254, 7.881, 8.264], [9.438, 3.082, 10.051], [8.756, 3.938, 7.699], [3.432, 5.638, 8.147], [9.342, 2.672, 8.53], [1.628, 2.6, 10.25], [3.634, 6.7, 12.161], [6.575, 3.013, 10.369], [4.366, 7.741, 11.138], [5.803, 5.404, 9.676], [7.733, 5.201, 11.427], [1.437, 6.209, 9.739], [0.407, 1.832, 6.398], [3.043, 1.366, 8.116], [9.001, 9.326, 8.247], [4.945, 4.82, 6.017], [0.233, 7.231, 5.348], [9.111, 4.202, 17.922], [9.237, 6.753, 5.787], [3.597, 7.783, 9.702], [8.638, 3.799, 6.072], [2.546, 6.866, 8.772], [3.883, 5.871, 6.592], [1.753, 7.31, 5.874], [7.148, 6.38, 15.448], [3.747, 1.711, 14.809], [3.416, 0.804, 10.7], [9.83, 2.774, 5.571], [2.514, 5.866, 5.696], [5.71, 3.415, 8.045], [7.804, 2.567, 12.496], [9.054, 2.396, 13.459], [7.04, 8.724, 5.87], [6.228, 6.54, 14.174], [3.629, 3.294, 14.592], [8.46, 1.379, 8.052], [5.459, 3.81, 9.529], [9.502, 9.051, 14.956], [4.424, 7.41, 6.616], [2.389, 7.027, 16.325], [5.634, 8.903, 5.066], [6.895, 6.275, 10.503], [6.971, 3.728, 11.758], [9.16, 6.843, 7.41], [8.917, 5.226, 5.359], [2.991, 2.015, 9.673], [7.978, 7.187, 9.687], [3.354, 1.25, 6.548], [6.888, 8.104, 7.392], [6.525, 5.245, 16.451], [7.098, 3.296, 5.775], [4.581, 2.198, 6.036], [8.854, 0.055, 7.202], [7.188, 7.798, 16.326], [3.876, 0.83, 13.395], [1.863, 7.658, 7.494], [3.129, 6.563, 17.764], [5.968, 7.422, 11.189], [3.306, -0.007, 12.095], [8.114, 7.74, 5.124], [9.333, 1.23, 23.822], [9.227, 2.55, 16.721], [8.378, 6.524, 18.277], [6.524, 1.228, 23.872], [9.334, 4.732, 23.819], [1.16, 5.983, 16.008], [1.594, 2.979, 22.06], [4.089, 8.229, 23.823], [5.904, 6.795, 19.026], [3.247, 8.208, 20.056], [1.652, 8.519, 18.764], [10.628, 9.977, 23.448], [2.881, 4.753, 20.171], [3.874, 2.965, 19.662], [4.084, 1.235, 23.818], [5.185, 4.424, 19.116], [7.961, 1.23, 22.349], [2.656, 2.768, 18.117], [4.125, 6.478, 21.863], [5.145, 1.535, 18.986], [9.34, 8.231, 23.822], [2.546, 1.078, 15.699], [8.099, 8.302, 20.235], [4.081, 4.733, 23.823], [6.523, 4.728, 23.873], [4.119, 2.986, 21.863], [7.056, 4.828, 18.289], [5.378, 6.479, 23.449], [7.128, 8.207, 18.304], [2.713, 4.73, 22.347], [6.241, 1.083, 17.251], [9.675, 6.482, 19.839], [4.124, 6.252, 19.583], [6.844, 2.98, 22.059], [10.631, 6.479, 23.444], [5.105, 1.341, 15.734], [5.891, 9.793, 18.35], [8.714, 3.155, 14.876], [8.505, 1.202, 20.196], [9.37, 2.978, 21.865], [9.333, 3.132, 19.791], [1.613, 1.136, 17.403], [7.961, 4.73, 22.348], [4.26, -0.22, 19.632], [9.373, 9.978, 21.865], [1.274, 4.73, 23.87], [0.116, 4.679, 20.032], [9.478, 9.909, 19.768], [1.274, 1.228, 23.876], [6.53, 8.231, 23.874], [6.847, 9.978, 22.057], [5.374, 2.98, 23.446], [3.027, 10.128, 18.166], [0.814, 5.866, 12.789], [6.849, 6.481, 22.062], [5.381, 9.978, 23.447], [1.597, 9.98, 22.06], [4.124, 9.976, 21.866], [8.848, 9.232, 17.988], [9.374, 6.481, 21.862], [10.526, 2.22, 18.486], [2.716, 8.231, 22.349], [2.71, 1.23, 22.349], [2.996, 1.201, 20.323], [1.57, 8.404, 16.684], [1.6, 6.481, 22.055], [0.552, 6.756, 18.408], [10.624, 2.978, 23.449], [7.986, 4.689, 20.226], [7.966, 8.23, 22.35], [1.281, 8.228, 23.872], [0.23, 8.289, 20.241], [1.917, 7.68, 13.125], [4.467, 5.235, 13.848], [0.582, 4.421, 10.841], [10.365, 0.461, 10.844], [10.352, 3.126, 12.861], [9.209, 0.806, 13.789], [5.654, 4.101, 12.545], [7.934, 0.646, 16.116], [8.748, 6.072, 15.183], [6.459, 9.37, 13.704], [10.374, 0.802, 16.241], [10.481, 4.738, 14.476], [9.749, 7.566, 16.541], [1.174, 4.524, 17.967], [1.875, 9.794, 12.374], [7.265, 2.708, 17.762], [0.67, -0.238, 18.747], [0.509, 3.348, 16.215]]}, "run_times": ["melt and quench of 2 cells with the learned potential PET-MAD, 64 runs (162 atoms): 2,958 to 5,435 s each on 4 vCPUs (AMD EPYC, Intel Xeon).", "r²SCAN relaxation in VASP, 127 runs (162 atoms): 1,085 to 6,194 s each on 16 vCPUs (AMD EPYC, Intel Xeon).", "HSE06 single point in VASP, 4 runs (162 atoms): 1,265 to 1,934 s each on 16 vCPUs (AMD EPYC, Intel Xeon)."]}